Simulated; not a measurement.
{"material": "ZrO2 with Nd on 6.25% of the cation sites and compensating vacancies on 1.56% of the O sites, as a (001) film at 0% biaxial strain", "wanted": "its permittivity, stiffness and piezoelectric constants", "series": ["ZrO2 with 2 X on cation sites and 1 anion vacancy, in a cell of 32 formula units, as a (001) film at 0% strain: the element X changes", "Fluorite oxides with 2 Nd on cation sites and 1 anion vacancy, in a cell of 32 formula units, as a (001) film at 0% strain: the host changes", "ZrO2 with 2 Nd on cation sites and 1 anion vacancy, in a cell of 32 formula units, as a (001) film: the strain changes"], "method": "Plane-wave PAW DFT in our DFT code, at 0 K, in a neutral periodic cell of 32 formula units, Zr30Nd2O63, with a smooth cutoff centred at 570 eV (510 in HSE06). Structures were searched with the learned potential PET-MAD, and relaxed on the forces of r²SCAN+rVV10. The cations are in one fixed quasi-random arrangement. Vacancies and guest anions are on the lowest sites that a search of each stress-free phase found. The search for the tetragonal phase leans against forms in which Hf and Zr lose their eighth bond, so such a form can lie lower. The film is a bulk cell with no surfaces, whose plane is held at this strain from the same composition's stress-free polar phase (positive is tensile). It can stretch and shear out of that plane. The other phases are clamped to that plane, each in the lowest of the orientations that fit it best. One that wasn't found may last in an orientation that fits less well. The 4f shell of Nd is held in the core. Values in r²SCAN, PBEsol and LDA are each relaxed again in that functional, on its own lattice. Gaps are between the last filled and the first empty level on four k-points that include Γ, after a search for lower electronic states, and HSE06's are on the r²SCAN+rVV10 structures. Optical permittivities and Born charges are by perturbation theory, on k-points that our DFT code refines. The ions' harmonic response, the stiffness and the Berry phases are by finite differences on the k-point (¼, ¼, ¼).", "definitions": "Permittivities are relative and at fixed strain, stiffnesses are at fixed field, and piezoelectric constants are the proper ones. All are those of one domain, with no part from moving walls, hopping defects or a change of phase. Axes 1, 2 and 3 are x, y and z, which lie along or near each cell's a, b and c. In the polar phase a is the long axis, and c points along the polarisation as counted from the fluorite structure. The tetragonal phase has a cell like the fluorite's, and its fourfold axis is that of its largest shift, which is usually a. d33f is along the normal of the film, with the plane across it clamped. A mean is a third of the trace. Stiffnesses are the slopes of the stress in the strained state, and C13 is that of σ3. The effective polar frequency is that at which one vibration with all the Born charges' strength would give the ions' part of the permittivity. The shifts are means along axis 3, for a field or a strain along it, and linearity is tested only there. Coordinations are Hoppe's effective ones.", "known_errors": ["Mean errors of r²SCAN+rVV10 against measurements at room temperature, with marks that were set beforehand: monoclinic and polar fluorites' static permittivity, 17% on 4 values (mark 25%); bulk yttria-stabilised zirconia's static permittivity, 21% on 4 values (mark 20%) and 44% on 1 change with doping, which misses; doped tetragonal and cubic films' static permittivity, 41% on 6 values (mark 25%), which misses; yttria-stabilised zirconia's optical permittivity, 9% on 1 value (mark 10%).", "For HfO2 and its alloys alone, the sizes were off by these amounts: static permittivity −31 to +145% (8 values).", "For ZrO2 and its alloys alone, the sizes were off by these amounts: static permittivity −11 to +27% (6 values); optical permittivity +9% (1 value).", "Laboratories differ by up to about half on these permittivities. Stiffnesses, piezoelectric constants, strained films and uncompensated vacancies weren't checked against measurements.", "Against denser k-meshes, in one or two doped cells, the semilocal permittivities, stiffnesses and e33 moved by 0.2% at most, and the shears' e by under 2%, but the one k-point splits tetragonal HfO2's two equal principal values by up to 6%.", "In 16 polar cells VASP, along our DFT code's patterns of shifts, differed on average by 2.9% in the ions' part of ε33, 3.7% in e33 and 0.6% in C33.", "In 3 doped hafnias, the standard deviation between two or three quasi-random arrangements was 0 to 2% in the monoclinic phase's mean static permittivity, 1 to 5% in the polar one's, 18 to 39% in the tetragonal one's and 7 to 43% in e33.", "In 5 doped zirconias, the standard deviation between two or three quasi-random arrangements was 0 to 1% in the monoclinic phase's mean static permittivity, 1 to 10% in the polar one's, 2 to 7% in the tetragonal one's and 3 to 32% in e33."], "phases": {"polar orthorhombic (Pca2₁)": {"mean_static_permittivity": {"r²SCAN+rVV10": 25.8, "r²SCAN": 26.7, "PBEsol": 27.1, "LDA": 25.4}, "static_permittivity_normal_to_the_film": {"r²SCAN+rVV10": 28.7, "r²SCAN": 29.6, "PBEsol": 29.6, "LDA": 28.0}, "static_permittivity_11_22_33": {"r²SCAN+rVV10": [21.7, 26.9, 28.7], "r²SCAN": [22.3, 28.1, 29.6], "PBEsol": [22.9, 28.9, 29.6], "LDA": [21.5, 26.9, 28.0]}, "mean_optical_permittivity": {"r²SCAN+rVV10": 5.0, "r²SCAN": 4.97, "PBEsol": 5.45, "LDA": 5.43}, "e33_C_per_m2": {"r²SCAN+rVV10": -1.72, "r²SCAN": -1.5, "PBEsol": -1.59, "LDA": -1.86}, "e31_C_per_m2": {"r²SCAN+rVV10": -1.53, "r²SCAN": -1.78, "PBEsol": -1.36, "LDA": -0.97}, "e32_C_per_m2": {"r²SCAN+rVV10": -1.91, "r²SCAN": -1.87, "PBEsol": -1.76, "LDA": -1.71}, "e15_C_per_m2": {"r²SCAN+rVV10": -0.24, "r²SCAN": -0.31, "PBEsol": -0.24, "LDA": -0.14}, "e24_C_per_m2": {"r²SCAN+rVV10": 0.7, "r²SCAN": 0.69, "PBEsol": 0.75, "LDA": 0.76}, "d33f_pm_per_V": {"r²SCAN+rVV10": -4.95, "r²SCAN": -4.26, "PBEsol": -4.69, "LDA": -5.32}, "C11_C22_C33_GPa": {"r²SCAN+rVV10": [347, 360, 355], "r²SCAN": [325, 360, 360], "PBEsol": [337, 351, 346], "LDA": [373, 369, 356]}, "C23_C13_C12_GPa": {"r²SCAN+rVV10": [120, 108, 137], "r²SCAN": [120, 100, 127], "PBEsol": [120, 110, 137], "LDA": [127, 127, 156]}, "C44_C55_C66_GPa": {"r²SCAN+rVV10": [82, 76, 108], "r²SCAN": [80, 70, 103], "PBEsol": [76, 72, 103], "LDA": [81, 80, 112]}, "gap_eV": {"r²SCAN+rVV10": 3.75, "r²SCAN": 3.8, "PBEsol": 3.33, "LDA": 3.3, "HSE06": 4.82}, "lattice_constants_A": {"r²SCAN+rVV10": [5.295, 5.083, 5.122], "r²SCAN": [5.311, 5.096, 5.137], "PBEsol": [5.279, 5.073, 5.11], "LDA": [5.234, 5.039, 5.069]}, "what_explains_them_in_r²SCAN+rVV10": {"angles_deg": [89.7, 90.0, 90.0], "volume_per_cation_site_A3": 34.47, "density_g_per_cm3": 6.072, "by_element": {"Nd": {"coordination": 6.5, "bond_A": 2.351, "bader_charge_e": 2.2, "mean_born_charge_e": 4.18, "shift_against_O_pm_per_MV_per_cm": 1.25, "shift_against_O_pm_per_percent_of_strain": -2.31}, "Zr": {"coordination": 6.6, "bond_A": 2.144, "bader_charge_e": 2.68, "mean_born_charge_e": 5.35, "shift_against_O_pm_per_MV_per_cm": 1.0, "shift_against_O_pm_per_percent_of_strain": -1.2}, "O": {"coordination": 3.3, "bond_A": 2.149, "bader_charge_e": -1.35, "mean_born_charge_e": -2.68}}, "mean_stress_in_the_plane_GPa": 0.0, "anions'_mean_polar_shift_A": 0.273, "vacancies'_and_guest_anions'_sites": [{"what": "anion vacancy", "bonded_sites": ["Nd", "Zr", "Zr"], "nearest_dopant_A": 2.0}], "effective_polar_frequency_per_cm": 294, "ions'_part_of_the_permittivity_33": {"linear": 23.8, "between fields of ±1 MV/cm": 23.8}, "with_the_ions_clamped": {"e33_C_per_m2": 0.61, "C33_GPa": 411}, "ions'_part_of_e33_C_per_m2": {"linear": -2.33, "between strains of ±0.5%": -2.33}}}, "tetragonal (P4₂/nmc)": {"orientation": "It has its fourfold axis in the film's plane.", "mean_static_permittivity": {"r²SCAN+rVV10": 43.8, "r²SCAN": 46.5, "PBEsol": 45.6, "LDA": 40.8}, "static_permittivity_normal_to_the_film": {"r²SCAN+rVV10": 52.8, "r²SCAN": 56.3, "PBEsol": 54.7, "LDA": 47.4}, "static_permittivity's_principal_values": {"r²SCAN+rVV10": [20.7, 48.0, 62.5], "r²SCAN": [20.6, 52.3, 66.7], "PBEsol": [22.3, 50.1, 64.5], "LDA": [22.4, 43.9, 56.1]}, "mean_optical_permittivity": {"r²SCAN+rVV10": 5.01, "r²SCAN": 4.98, "PBEsol": 5.46, "LDA": 5.47}, "gap_eV": {"r²SCAN+rVV10": 4.47, "r²SCAN": 4.48, "PBEsol": 3.96, "LDA": 3.96, "HSE06": 5.58}, "lattice_constants_A": {"r²SCAN+rVV10": [5.295, 5.083, 5.116], "r²SCAN": [5.311, 5.096, 5.129], "PBEsol": [5.279, 5.073, 5.102], "LDA": [5.234, 5.039, 5.056]}, "share_of_Hf_and_Zr_with_eight_bonds_of_those_that_vacancies_allow": {"r²SCAN+rVV10": 0.84, "r²SCAN": 0.8, "PBEsol": 0.84, "LDA": 0.91}, "what_explains_them_in_r²SCAN+rVV10": {"angles_deg": [90.9, 90.3, 90.0], "volume_per_cation_site_A3": 34.42, "density_g_per_cm3": 6.08, "by_element": {"Nd": {"coordination": 7.8, "bond_A": 2.394, "bader_charge_e": 2.22, "mean_born_charge_e": 4.14, "shift_against_O_pm_per_MV_per_cm": 1.29}, "Zr": {"coordination": 6.3, "bond_A": 2.144, "bader_charge_e": 2.69, "mean_born_charge_e": 5.39, "shift_against_O_pm_per_MV_per_cm": 2.06}, "O": {"coordination": 3.2, "bond_A": 2.154, "bader_charge_e": -1.35, "mean_born_charge_e": -2.7}}, "mean_stress_in_the_plane_GPa": 1.4, "anions'_mean_tetragonal_shift_along_a_b_c_A": [0.26, 0.0, 0.05], "vacancies'_and_guest_anions'_sites": [{"what": "anion vacancy", "bonded_sites": ["Zr", "Zr", "Zr", "Zr"], "nearest_dopant_A": 4.3}], "effective_polar_frequency_per_cm": 216, "ions'_part_of_the_permittivity_33": {"linear": 47.6, "between fields of ±1 MV/cm": 48.2}}}, "monoclinic (P2₁/c)": {"orientation": "It has its long axis (when stress-free) along the film's normal and its twofold axis in the film's plane.", "mean_static_permittivity": {"r²SCAN+rVV10": 20.2, "r²SCAN": 20.6, "PBEsol": 20.9, "LDA": 19.7}, "static_permittivity_normal_to_the_film": {"r²SCAN+rVV10": 17.0, "r²SCAN": 17.4, "PBEsol": 17.4, "LDA": 16.4}, "static_permittivity's_principal_values": {"r²SCAN+rVV10": [16.8, 21.5, 22.3], "r²SCAN": [17.1, 22.2, 22.6], "PBEsol": [17.2, 22.3, 23.2], "LDA": [16.3, 20.7, 22.0]}, "mean_optical_permittivity": {"r²SCAN+rVV10": 4.87, "r²SCAN": 4.83, "PBEsol": 5.28, "LDA": 5.27}, "gap_eV": {"r²SCAN+rVV10": 3.94, "r²SCAN": 3.98, "PBEsol": 3.49, "LDA": 3.45, "HSE06": 5.0}, "lattice_constants_A": {"r²SCAN+rVV10": [5.295, 5.083, 5.293], "r²SCAN": [5.311, 5.096, 5.33], "PBEsol": [5.279, 5.073, 5.304], "LDA": [5.234, 5.039, 5.25]}, "what_explains_them_in_r²SCAN+rVV10": {"angles_deg": [98.2, 90.1, 90.0], "volume_per_cation_site_A3": 35.25, "density_g_per_cm3": 5.937, "by_element": {"Nd": {"coordination": 6.3, "bond_A": 2.322, "bader_charge_e": 2.19, "mean_born_charge_e": 4.17, "shift_against_O_pm_per_MV_per_cm": 0.62}, "Zr": {"coordination": 6.6, "bond_A": 2.14, "bader_charge_e": 2.68, "mean_born_charge_e": 5.28, "shift_against_O_pm_per_MV_per_cm": 0.5}, "O": {"coordination": 3.4, "bond_A": 2.146, "bader_charge_e": -1.34, "mean_born_charge_e": -2.64}}, "mean_stress_in_the_plane_GPa": -0.9, "vacancies'_and_guest_anions'_sites": [{"what": "anion vacancy", "bonded_sites": ["Nd", "Zr", "Zr"], "nearest_dopant_A": 2.1}], "effective_polar_frequency_per_cm": 338, "ions'_part_of_the_permittivity_33": {"linear": 12.4, "between fields of ±1 MV/cm": 12.4}}}}, "r²SCAN+rVV10_structure_of_the_polar_phase": {"cell_A": [[10.59, 0.0, 0.0], [0.0, 10.167, 0.0], [0.005, 0.049, 10.244]], "fractional_positions": {"Nd": "0.9918 0.9981 0.9947; 0.7576 0.4990 0.7472", "Zr": "0.9852 0.9910 0.5010; 0.0194 0.7534 0.7465; 0.0189 0.7571 0.2487; 0.9869 0.4899 0.9999; 0.9852 0.4904 0.4971; 0.0133 0.2593 0.7495; 0.0168 0.2619 0.2532; 0.7632 0.9855 0.7447; 0.7668 0.9951 0.2547; 0.7397 0.7679 0.0181; 0.7365 0.7606 0.4949; 0.7660 0.4909 0.2493; 0.7336 0.2573 0.0021; 0.7348 0.2549 0.4985; 0.4850 0.9922 0.9977; 0.4836 0.9939 0.4966; 0.4975 0.7628 0.7406; 0.5139 0.7581 0.2480; 0.4865 0.4891 0.0052; 0.4876 0.4874 0.5043; 0.5141 0.2527 0.7517; 0.5157 0.2583 0.2511; 0.2594 0.9920 0.7503; 0.2656 0.9924 0.2485; 0.2375 0.7544 0.9993; 0.2340 0.7576 0.4970; 0.2673 0.4865 0.7500; 0.2682 0.4914 0.2537; 0.2341 0.2623 0.0055; 0.2344 0.2564 0.5005", "O": "0.8543 0.8414 0.8681; 0.8848 0.8508 0.6228; 0.8680 0.8573 0.3760; 0.8777 0.8495 0.1332; 0.9443 0.5894 0.8201; 0.8260 0.5950 0.5498; 0.9369 0.5869 0.3092; 0.8110 0.5862 0.0526; 0.8718 0.3421 0.8794; 0.8847 0.3543 0.6212; 0.8647 0.3569 0.3749; 0.8849 0.3609 0.1280; 0.9264 0.0861 0.7926; 0.8107 0.0818 0.5605; 0.9340 0.0926 0.3216; 0.8089 0.0966 0.0821; 0.6131 0.8594 0.8739; 0.6288 0.8877 0.6234; 0.6135 0.8910 0.3747; 0.6327 0.9005 0.1268; 0.5869 0.6429 0.5972; 0.6855 0.6621 0.3164; 0.5725 0.6567 0.0724; 0.6093 0.3818 0.8801; 0.6276 0.3778 0.6195; 0.6175 0.3956 0.3737; 0.6345 0.3921 0.1268; 0.6760 0.1427 0.8302; 0.5673 0.1505 0.5753; 0.6791 0.1588 0.3240; 0.5608 0.1594 0.0733; 0.3624 0.8570 0.8713; 0.3798 0.8588 0.6186; 0.3641 0.8562 0.3706; 0.3896 0.8566 0.1203; 0.4539 0.5900 0.8269; 0.3296 0.5975 0.5791; 0.4361 0.5935 0.3290; 0.3231 0.5920 0.0765; 0.3649 0.3566 0.8757; 0.3845 0.3545 0.6260; 0.3684 0.3573 0.3780; 0.3834 0.3555 0.1281; 0.4295 0.0862 0.8195; 0.3163 0.0920 0.5733; 0.4323 0.0918 0.3221; 0.3170 0.0886 0.0690; 0.1223 0.8790 0.8645; 0.1346 0.8929 0.6195; 0.1150 0.8929 0.3737; 0.1447 0.8836 0.1285; 0.1937 0.6516 0.8211; 0.0740 0.6546 0.5700; 0.1843 0.6566 0.3233; 0.0663 0.6607 0.0670; 0.1183 0.3907 0.8765; 0.1365 0.3924 0.6268; 0.1185 0.3936 0.3765; 0.1373 0.4045 0.1275; 0.1733 0.1500 0.8325; 0.0670 0.1599 0.5689; 0.1853 0.1587 0.3238; 0.0741 0.1763 0.0836"}}, "run_times": ["one phase's search with PET-MAD, and its r²SCAN+rVV10 relaxations in our DFT code, 6 runs (95 atoms): 711 to 2,931 s each on 8 vCPUs (AMD EPYC).", "one phase's r²SCAN+rVV10 relaxations in our DFT code as a clamped film, with starts and steps from PET-MAD, 3 runs (95 atoms): 239 to 572 s each on 8 vCPUs (Intel Xeon).", "r²SCAN+rVV10 relaxations and responses to fields and strains, for 3 phases, in our DFT code (95 atoms): 4,317 s on 16 vCPUs (AMD EPYC 9755).", "the phases relaxed again in r²SCAN, in our DFT code, with steps from PET-MAD (95 atoms): 220 s on 8 vCPUs (AMD EPYC).", "r²SCAN relaxations and responses to fields and strains, for 3 phases, in our DFT code (95 atoms): 4,499 s on 16 vCPUs (Intel Xeon).", "the phases relaxed again in PBEsol, in our DFT code, with steps from PET-MAD (95 atoms): 169 s on 8 vCPUs (AMD EPYC).", "PBEsol relaxations and responses to fields and strains, for 3 phases, in our DFT code (95 atoms): 975 s on 16 vCPUs (AMD EPYC).", "the phases relaxed again in LDA, in our DFT code, with steps from PET-MAD (95 atoms): 363 s on 8 vCPUs (AMD EPYC).", "LDA relaxations and responses to fields and strains, for 3 phases, in our DFT code (95 atoms): 1,508 s on 16 vCPUs (AMD EPYC).", "HSE06 single points in our DFT code, with a search for lower electronic states (95 atoms): 27 s on one H100."]}